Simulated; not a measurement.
{"formula": "LaCu2AlS4", "space_group": "I222", "property": "second-order optical susceptibility", "method": {"name": "r²SCAN perturbation theory to third order, for the electrons at low frequency with the ions held", "program": "The DFT code, with our own scripts for the figures over directions", "known_error": "In our tests on CdTe, ZnGeP₂, GaAs and ZnO, whose gaps in r²SCAN are under 1.5 eV, the largest entries were 1.2, 1.2, 1.35 and 3.2 times those measured with infrared light (ZnO's by Zu et al., arXiv:2304.14532), and a smaller entry was far rougher."}, "notes": ["The response has local fields but no excitons, and keeps r²SCAN's own gap, which is about 0.6 eV on its k-mesh, though a mesh can miss the band edges.", "d is half of χ⁽²⁾, in Voigt's notation with x, y and z along a, b and c. Symmetry, and Kleinman's at low frequency, gives the entries that aren't listed, and all change sign in the inverted crystal.", "A powder's d is Kurtz and Perry's root mean square over orientations, which ignores phase matching. The largest d is a size, without its sign.", "Copper's filled 3d levels lie too high in r²SCAN, which often makes the gap far too narrow, so the electrons' response may be several times too large.", "The remaining notes are on the crystal's structure and ground state.", "r²SCAN puts Cu's and Ag's filled d levels too high, so such a compound's gap is typically 0.6 to 1.1 eV too narrow, and can close."], "caution": "Some of these results are doubtful; see the notes after them.", "structure": {"cell": {"a": 6.307, "b": 6.649, "c": 7.507}, "sites": [["La", "2a", 0, 0, 0], ["Cu", "4j", 0, 0.5, 0.1818], ["Al", "2c", 0, 0, 0.5], ["S", "8k", 0.2088, 0.1925, 0.3276]], "relaxed_in": "r²SCAN", "starting_structure": "a calculated one from the Alexandria database"}, "values": {"powder_d_pm_per_V": 11.6, "largest_d_with_pump_and_harmonic_polarised_alike_pm_per_V": 15.9, "light_polarised_for_that_d": "at θ = 55° from z and φ = 45° from x", "d_pm_per_V": {"d14": 13.7}, "refractive_indices_for_light_polarised": {"along a": 2.834, "along b": 2.875, "along c": 2.72}, "miller_ratio_pm_per_V": 0.035}, "ground_state": {"method": "r²SCAN", "program": "dft", "energy_above_hull_meV_per_atom": 78, "magnetic_order": "none"}, "notes_on_the_results": {"notes": ["Miller's ratio is the powder's d over the cube of the mean linear susceptibility. The run bounds its own numerical error at 0.02 pm/V in an entry of d.", "A vibration at Γ is imaginary, at 40i cm⁻¹, so in r²SCAN the crystal would distort, unless zero-point motion or heat holds it. The values are for the structure as it stands."]}, "run_times": {"this_property": ["r²SCAN DFPT Raman tensors and χ⁽²⁾ with their ground state (8 atoms, 4×4×4 k-mesh, 7×7×7 k-mesh for the density and further k-points of its own for the field's response): 2.1 min on 16 vCPUs (Intel Xeon)."]}}